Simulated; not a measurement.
{"formula": "Cs2IrBr2F4", "space_group": "I4/mmm", "property": "Mössbauer parameters", "of": {"nucleus": "193Ir"}, "method": {"name": "r²SCAN+rVV10", "program": "dft", "known_error": "These runs use the DFT code's usual PAW data, as the ground state did."}, "notes": ["The hyperfine field rests on the calculated magnetic order, leaves out its orbital and dipolar parts, which can be as large, and isn't given as a value. It has hardly been tested at this nucleus, and may be several times off.", "Spin–orbit coupling is left out, which can move the gradients at and beside Ir. In our tests it moved some heavy elements' by next to nothing, and Bi's in Bi₂Se₃ by over half.", "The gradients are those of the magnetic state, whose order, uneven filling of the orbitals or slight distortion can give a site a gradient or an asymmetry that the structure's symmetry forbids.", "The gradient at Ir depends on how its open d shell is filled, which spin–orbit coupling, left out here, can change. In our tests on four salts of Fe with nearly degenerate d orbitals, the splittings were mostly 1.6 to 3 times too large.", "The remaining notes are on the crystal's structure and ground state.", "Without a U, the gap in r²SCAN+rVV10 of a compound with moments on an open d shell can be several times too narrow.", "The magnetic orders were compared without spin–orbit coupling, which is strong on Ir, and can change which is lowest.", "r²SCAN+rVV10 can choose the wrong magnetic order, or give one to a crystal that really has none."], "caution": "The crystal's structure or ground state is in some doubt; see the notes after the results.", "values": {"sites": {"Ir": {"isomer_shift_mm_per_s": -1.19, "quadrupole_splitting_mm_per_s": -6.57, "Vzz_1e21_V_per_m2": -42.6, "asymmetry": 0, "Vzz_axis": "along c", "contact_hyperfine_field_T": null}}}, "structure": {"cell": {"a": 7.114, "c": 8.395}, "sites": [["Cs", "4d", 0, 0.5, 0.25], ["Ir", "2a", 0, 0, 0], ["Br", "4e", 0, 0, 0.296], ["F", "8h", 0.1926, 0.1926, 0]], "relaxed_in": "r²SCAN+rVV10", "starting_structure": "a calculated one, made by putting other elements into a structure from the Materials Project or the Crystallography Open Database and relaxing it with the learned potential PET-OMat"}, "ground_state": {"method": "r²SCAN+rVV10", "program": "dft", "energy_above_hull_meV_per_atom": 21, "magnetic_order": "ferromagnetic", "kind_of_order_is_decided_in_this_method": false}, "notes_on_the_results": {"notes": ["The parameters are for atoms at rest. Velocities are for the γ ray of 73 keV. The splitting has the sign of eQVzz, for the ground level's tabulated quadrupole moment Q of +751 mb (Stone, IAEA, INDC(NDS)-0833, 2021).", "At Ir the calculation gives a contact hyperfine field of −53.5 T, counted as positive along the crystal's net spin moment.", "By Löwdin's projections in the DFT code, Ir's d orbitals hold 6.97 electrons, and dxy + dx²−y² − (dxz + dyz)/2 − dz² is −0.92, with z along the axis of Vzz. These counts move charge from anions to cations, so they compare only between sites with like neighbours, and to about 0.03 electron. A positive imbalance makes Vzz more positive, but uneven p orbitals, which aren't counted, often outweigh it.", "The isomer shift is against Ir metal, from the density at the nucleus by a straight line that is fitted to the measured shifts of 7 sites. So few sites make the known error itself unsure, and five of them are complex ions, which we calculated in salts of our own choice.", "The remaining notes are on the crystal's structure and ground state.", "The magnetic order is undecided, since the lowest states are too close to rank with confidence.", "The gap depends on the order: in r²SCAN+rVV10 and on the same k-points, another state, with opposed spins and no net moment, has a gap that is 0.09 eV wider.", "We don't give the band gap with spin–orbit coupling, which is in doubt."]}, "run_times": {"this_property": ["r²SCAN+rVV10 single point with electric field gradients (9 atoms, 6×6×6 k-mesh, spin-polarised): 41 s on 4 vCPUs (Intel Xeon).", "r²SCAN+rVV10 single point (9 atoms, 6×6×6 k-mesh, spin-polarised): 32 s on 4 vCPUs (Intel Xeon).", "Together these used 4.9 vCPU-minutes."]}}